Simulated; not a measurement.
{"formula": "Ca2GaF7", "space_group": "Pnma", "property": "refractive index and optical absorption", "method": {"name": "r²SCAN by independent particles, moved to HSE06's gap, without excitons, local fields, phonons or spin–orbit coupling", "program": "dft", "known_error": "In our tests on 54 crystals with direct gaps over 1.2 eV, it missed the refractive index measured below the gap by 3% on average, while Abbe numbers were about a quarter too high, and absorption near the edge was often only half the measured."}, "notes": ["The onsets rest on HSE06's gap, which is too narrow in such halides, and leave out excitons, which lower a real edge and so take back part of that error. In our tests on five, that gap lay from 1.5 eV under the measured edge of absorption to 0.3 above it.", "The remaining notes are on the crystal's structure and ground state.", "The gap of a halide in r²SCAN is typically 25 to 35% too narrow, by our tests."], "structure": {"cell": {"a": 7.782, "b": 7.072, "c": 9.676}, "sites": [["Ca", "4c", 0.1196, 0.25, 0.2429], ["Ca", "4c", 0.3088, 0.25, 0.896], ["Ga", "4c", 0.3161, 0.25, 0.5567], ["F", "4c", 0.0435, 0.25, 0.0118], ["F", "4c", 0.0949, 0.25, 0.6289], ["F", "4c", 0.3765, 0.25, 0.1293], ["F", "8d", 0.1238, 0.5675, 0.1909], ["F", "8d", 0.2484, 0.5698, 0.9203]], "relaxed_in": "r²SCAN", "starting_structure": "a guess, made by putting other elements into another crystal's structure, and relaxing or resizing it with learned potentials"}, "values": {"refractive_index_at_long_wavelengths": 1.44, "electronic_permittivity": 2.07, "refractive_index_at_589_nm": 1.45, "refractive_index_at_589_nm_by_polarisation": {"along a": 1.44, "along b": 1.44, "along c": 1.46}, "birefringence_at_long_wavelengths": 0.015, "birefringence_at_589_nm": 0.016, "abbe_number": 100, "onset_of_direct_absorption_at_1_per_μm_eV": 9.09, "onset_above_band_gap_eV": 0.22, "onset_of_direct_absorption_at_10_per_μm_eV": 9.75, "direct_absorption_at_589_nm_per_μm": 0, "efficiency_of_an_ideal_solar_cell_0.5_μm_thick_by_direct_absorption_percent": 0.0}, "ground_state": {"method": "r²SCAN", "program": "dft", "energy_above_hull_meV_per_atom": 1, "magnetic_order": "none"}, "notes_on_the_results": {"notes": ["Every transition is moved up by 1.46 eV, which makes the least direct gap 8.87 eV, as in HSE06. That is also its band gap.", "The transition across r²SCAN's least direct gap, at Γ, is forbidden or nearly so: its Kane energy 2|p|²/m is under 0.01 eV. The first transition at that point whose mean Kane energy is 1 eV or more lies 0.19 eV higher.", "Some polarisation reaches 1 per μm at 9.06 eV, and at 9.15 eV all of them do, a spread of 0.10 eV. By axis, it is first reached at 9.15 eV along a, 9.06 eV along b and 9.09 eV along c.", "Up to 16 eV, the mean ε₂, smoothed by 0.1 eV, has a peak of 2.8 at 13.5 eV."]}, "run_times": {"this_property": ["HSE06 single point with band energies (40 atoms, 12 k-points, bands at 6 k-points): 37 s on 16 vCPUs (AMD EPYC).", "r²SCAN single point with independent-particle optics (40 atoms, 36 k-points, 336 bands, k·p interpolation between the k-points): 3.6 min on 4 vCPUs (AMD EPYC).", "r²SCAN single point with independent-particle optics (40 atoms, 36 k-points, 1 k-point for the optics, 127 empty bands): 26 s on 16 vCPUs (AMD EPYC).", "Together these used 31 vCPU-minutes."]}}